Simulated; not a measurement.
{"material": "amorphous SiO₂/largely crystalline HfO₂ with an oxide layer of 75% Al and 25% P", "family": "dipole layers between amorphous silica and largely crystalline hafnia", "design": {"dopant": "Al", "codopant": "P", "share": 25}, "added_cations_1e14_per_cm2": {"Al": 5.44, "P": 1.81}, "method": "Learned potentials made this structure. NEP89 quenched the two films, and PET-MAD relaxed them, and then, with every mass set to 25 u, melted the middle of the stack at 5000 K, held it at 3200 K for 4.5 ps, cooled it to 1400 K in 9 ps and then to 100 K, and relaxed it. r²SCAN at 500 eV (PAW, Γ point, dipole correction) then relaxed it for up to 12 steps, towards 0.12 eV/Å. Atoms tagged 0 stayed where the potentials put them, and those tagged 2 moved as one body. The undoped stacks' and crystalline oxides' values were calculated beforehand in the DFT code, with the same PAW files. A threshold shift is the vacuum step of a blank, which is the same stack with a layer of HfO₂, less this stack's. In trials with P alone, no chain of bonds joined the silica to the hafnia in 3 of 16 cells. The shift of such a cell is that of two separate faces with the oxide between them, and not of a bonded gate stack.", "check_against_measurements": "This method missed its check: for six elements, differences between mean shifts were 0.32 V off, where 0.25 was allowed and predicting no change gives 0.44. That supports a large change's direction, and not its size. The other quantities are unchecked. Measured with Al alone, in other stacks: +40 mV for each 10¹⁴/cm² (Suarez-Segovia et al., IEEE Electron Device Letters), and +0.12 V for 0.56 nm of its oxide (Zheng et al., IEEE Transactions on Electron Devices, 2022). No measured shift was compared for P.", "limits": "There is no silicon channel, gate metal or fixed charge, and the layer was put at the interface by hand. The potentials have no explicit long-range electrostatics. PET-MAD's energies favour large dipoles more than r²SCAN's do, so it probably exaggerates differences between layers. The slab's free faces can set its gap. The melt's height is fixed by an assumed volume for each oxide, which the added thickness mostly repeats.", "note": "This is one small glass. Its step scatters from glass to glass by 0.6 to 1.2 V, depending on the layer, so only the mean of many is a prediction. A state's shares are as the DFT code divides it among the atoms, and another division would give other shares.", "zero_of_the_shifts": "The blank only adds HfO₂ to HfO₂, which should shift nothing, yet its vacuum step lies 0.26 ± 0.05 V from that of the stack with no layer, for an unknown cause. So the zero of these shifts is unsure by about that much, and those from the blank were mostly more negative than the measured ones.", "threshold_shift_of_all_cells_V": {"mean": 0.041, "standard_error": 0.094, "cells": 127, "mean_from_the_stack_with_no_layer": 0.302}, "r2SCAN": {"vacuum_step_hafnia_less_silica_eV": -0.229, "slab_gap_eV": 4.348, "highest_filled_state_shares": {"O": 0.95, "Si": 0.0, "Hf": 0.05, "Al": 0.0, "P": 0.0}, "lowest_empty_state_shares": {"O": 0.44, "Si": 0.0, "Hf": 0.54, "Al": 0.01, "P": 0.0}, "threshold_shift_V": -1.393, "largest_force_left_eV_per_angstrom": 0.114, "dopants": {"Al": {"effective_coordination_number": 4.1, "oxygen_bond_angstrom": 1.793, "share_of_its_oxygens_on_Si": 0.1, "share_of_its_oxygens_on_Hf": 0.7}, "P": {"effective_coordination_number": 3.99, "oxygen_bond_angstrom": 1.537, "share_of_its_oxygens_on_Si": 0.0, "share_of_its_oxygens_on_Hf": 0.5}}, "Si_O_Si_bridges": 47, "oxygens_on_one_Si": 2, "O_O_bonds": 0}, "structure_from_the_learned_potentials": {"cell_angstrom": [10.5, 10.5, 29.0], "elements": "O Si O Si O O O Si Si Si Si O O O O O O O Si O O O O O O O O Si Si O O O Si Si Si Si O O O O O Si O Si Si O O Si O O O Si Si Si O O Si O O O O O O O O O O Si Si O O Si O O O O Hf O Hf O Hf O O O O O O O Hf O O O O Hf O Hf Hf Hf Hf Hf O O O O O O O O Hf Hf O O O O O O O O Hf Hf O O Hf O Hf O O Hf O Hf O Hf O O Hf O Hf O Hf Hf O Hf O O Al Al P O Al P Al Al O O O O O O O O O O O O Al O", "tags": "1110001101110111100011001101110100101100111100011110000000010000010000011221121111111212211212212211222212111121112221121222222221121121221211221111111111111111111111", "positions_angstrom": [[8.287, 5.275, 12.192], [3.039, 2.146, 12.131], [6.244, 2.389, 9.981], [8.991, 2.382, 6.482], [5.299, 9.043, 7.382], [9.316, 6.219, 5.396], [2.197, 0.926, 12.793], [8.366, 0.749, 11.792], [4.609, 7.704, 7.964], [2.012, 4.826, 11.529], [5.959, 2.327, 11.601], [2.074, 10.153, 10.494], [9.418, 9.768, 7.744], [0.509, 9.498, 12.427], [7.126, 5.282, 9.864], [3.071, 6.211, 11.692], [4.356, 5.124, 9.695], [3.86, 3.095, 8.27], [1.38, 1.75, 6.841], [6.755, 5.609, 5.389], [2.582, 3.663, 12.489], [4.488, 7.668, 9.615], [10.026, 8.776, 5.395], [5.055, 3.831, 6.13], [6.225, 3.846, 12.063], [8.597, 1.31, 10.254], [8.08, 2.36, 7.836], [4.44, 6.417, 10.647], [9.673, 5.822, 11.565], [9.692, 7.325, 12.09], [10.437, 7.407, 7.594], [6.85, 1.124, 12.178], [5.292, 5.45, 6.062], [2.692, 6.386, 6.413], [2.623, 0.832, 9.529], [8.342, 5.941, 9.022], [5.697, 6.36, 11.666], [9.658, 5.687, 9.94], [0.071, 2.704, 6.755], [8.96, 0.892, 5.778], [1.97, 4.476, 9.948], [2.024, 9.931, 12.114], [0.518, 5.082, 12.027], [9.876, 8.806, 11.545], [9.948, 10.167, 6.246], [8.339, 5.241, 7.581], [8.464, 3.611, 5.563], [7.427, 1.609, 9.137], [8.509, 9.636, 11.702], [3.04, 8.832, 12.69], [4.596, 1.942, 12.355], [4.161, 2.634, 6.748], [5.199, 0.071, 7.896], [8.218, 5.172, 5.962], [0.951, 0.298, 6.243], [2.693, 2.35, 6.076], [10.4, 7.28, 5.963], [2.547, 5.174, 7.506], [3.906, 0.121, 8.875], [10.314, 8.715, 9.983], [8.208, 7.57, 8.863], [5.4, 6.366, 7.429], [3.919, 6.022, 5.379], [6.625, 0.3, 8.604], [1.715, 1.569, 8.405], [2.898, 2.059, 10.528], [4.995, 1.237, 6.77], [9.597, 8.398, 8.594], [3.162, 4.442, 8.834], [3.12, 7.67, 7.307], [1.366, 6.71, 5.562], [6.846, 5.19, 11.464], [2.647, 4.441, 19.251], [1.942, 9.846, 23.617], [1.943, 6.348, 23.621], [10.065, 1.609, 18.048], [4.615, 4.655, 19.41], [1.941, 2.846, 23.617], [9.019, 1.219, 15.023], [8.307, 6.353, 19.131], [4.734, 0.974, 19.227], [5.713, 4.374, 17.742], [6.295, 8.333, 18.014], [6.737, 6.285, 16.228], [3.98, 6.263, 17.809], [4.347, 4.598, 21.607], [5.47, 6.373, 19.986], [9.597, 4.604, 21.606], [3.093, 8.097, 23.192], [1.77, 0.859, 17.204], [8.446, 9.795, 19.315], [9.601, 8.096, 21.608], [4.228, 6.705, 14.55], [3.09, 1.096, 23.19], [6.868, 1.099, 21.804], [1.931, 6.109, 18.343], [0.507, 9.846, 22.088], [5.758, 6.348, 22.092], [4.65, 8.149, 19.288], [9.718, 8.189, 19.31], [9.594, 1.103, 21.605], [1.622, 4.598, 21.803], [9.634, 9.85, 23.556], [9.632, 2.85, 23.557], [8.579, 4.225, 17.339], [9.635, 6.348, 23.563], [0.187, 10.445, 15.274], [1.529, 6.552, 16.413], [1.956, 9.892, 18.572], [9.376, 4.62, 19.31], [6.872, 4.599, 21.801], [9.203, 1.312, 13.041], [0.184, 2.926, 20.03], [8.736, 8.104, 17.429], [4.344, 1.098, 21.607], [7.194, 6.348, 23.62], [4.384, 9.849, 23.565], [7.612, 2.374, 15.734], [6.992, 2.871, 17.537], [8.339, 1.098, 23.189], [6.84, 0.917, 18.27], [4.384, 6.345, 23.56], [8.344, 8.097, 23.191], [1.627, 8.097, 21.801], [3.09, 4.596, 23.191], [7.191, 2.85, 23.618], [6.874, 8.096, 21.803], [5.754, 2.849, 22.091], [7.193, 9.846, 23.618], [9.01, 1.263, 19.605], [2.719, 1.315, 19.41], [5.755, 9.847, 22.092], [8.338, 10.157, 16.211], [0.469, 9.816, 20.006], [0.504, 2.848, 22.088], [5.362, 2.823, 19.886], [8.342, 4.598, 23.191], [1.618, 1.097, 21.8], [1.448, 2.562, 18.434], [0.506, 6.349, 22.091], [3.938, 9.815, 18.192], [4.929, 5.685, 16.073], [4.349, 8.103, 21.61], [4.381, 2.847, 23.56], [10.026, 4.058, 16.338], [3.09, 7.241, 13.394], [0.631, 6.577, 15.156], [5.528, 9.83, 20.068], [1.376, 1.218, 15.554], [3.777, 2.68, 16.111], [7.452, 9.732, 17.777], [7.424, 6.95, 17.66], [10.185, 7.758, 15.162], [0.475, 8.826, 17.691], [4.725, 1.949, 17.112], [2.581, 7.898, 19.167], [0.351, 6.368, 19.753], [8.042, 3.03, 19.468], [3.042, 1.758, 15.106], [1.529, 6.671, 13.926], [0.063, 2.531, 15.533], [0.45, 4.467, 17.854], [4.565, 3.761, 15.357], [10.325, 5.272, 15.124], [9.864, 9.088, 16.269], [2.656, 3.39, 16.906]]}, "structure_after_r2SCAN": {"cell_angstrom": [10.5, 10.5, 29.0], "elements": "O Si O Si O O O Si Si Si Si O O O O O O O Si O O O O O O O O Si Si O O O Si Si Si Si O O O O O Si O Si Si O O Si O O O Si Si Si O O Si O O O O O O O O O O Si Si O O Si O O O O Hf O Hf O Hf O O O O O O O Hf O O O O Hf O Hf Hf Hf Hf Hf O O O O O O O O Hf Hf O O O O O O O O Hf Hf O O Hf O Hf O O Hf O Hf O Hf O O Hf O Hf O Hf Hf O Hf O O Al Al P O Al P Al Al O O O O O O O O O O O O Al O", "tags": "1110001101110111100011001101110100101100111100011110000000010000010000011221121111111212211212212211222212111121112221121222222221121121221211221111111111111111111111", "positions_angstrom": [[8.33, 5.271, 12.186], [3.137, 2.236, 12.115], [6.297, 2.388, 9.994], [8.991, 2.382, 6.482], [5.299, 9.043, 7.382], [9.316, 6.219, 5.396], [2.23, 1.066, 12.799], [8.518, 0.863, 11.77], [4.609, 7.704, 7.964], [2.075, 4.921, 11.527], [6.043, 2.355, 11.616], [2.021, 10.284, 10.491], [9.418, 9.768, 7.744], [0.613, 9.496, 12.429], [7.147, 5.257, 9.858], [3.142, 6.296, 11.623], [4.385, 5.128, 9.658], [3.86, 3.095, 8.27], [1.38, 1.75, 6.841], [6.755, 5.609, 5.389], [2.725, 3.77, 12.453], [4.522, 7.689, 9.598], [10.026, 8.776, 5.395], [5.055, 3.831, 6.13], [6.211, 3.893, 12.053], [8.656, 1.311, 10.19], [8.08, 2.36, 7.836], [4.498, 6.422, 10.602], [9.71, 5.856, 11.568], [9.685, 7.364, 12.079], [10.437, 7.407, 7.594], [7.032, 1.264, 12.242], [5.292, 5.45, 6.062], [2.692, 6.386, 6.413], [2.658, 0.9, 9.529], [8.342, 5.941, 9.022], [5.76, 6.401, 11.61], [9.668, 5.709, 9.94], [0.071, 2.704, 6.755], [8.96, 0.892, 5.778], [1.987, 4.528, 9.953], [2.074, 10.062, 12.104], [0.577, 5.148, 12.029], [9.941, 8.847, 11.561], [9.948, 10.167, 6.246], [8.339, 5.241, 7.581], [8.464, 3.611, 5.563], [7.449, 1.599, 9.13], [8.626, 9.747, 11.766], [3.217, 9.046, 12.563], [4.677, 1.894, 12.301], [4.161, 2.634, 6.748], [5.199, 0.071, 7.896], [8.218, 5.172, 5.962], [0.951, 0.298, 6.243], [2.693, 2.35, 6.076], [10.4, 7.28, 5.963], [2.547, 5.174, 7.506], [3.906, 0.121, 8.875], [10.32, 8.73, 9.979], [8.208, 7.57, 8.863], [5.4, 6.366, 7.429], [3.919, 6.022, 5.379], [6.625, 0.3, 8.604], [1.715, 1.569, 8.405], [2.968, 2.134, 10.51], [4.995, 1.237, 6.77], [9.597, 8.398, 8.594], [3.162, 4.442, 8.834], [3.12, 7.67, 7.307], [1.366, 6.71, 5.562], [6.886, 5.21, 11.464], [3.04, 4.967, 19.011], [2.395, 10.404, 23.38], [2.396, 6.906, 23.384], [10.422, 2.201, 17.775], [5.004, 5.196, 19.191], [2.393, 3.403, 23.38], [9.407, 1.682, 14.863], [8.734, 6.893, 18.954], [5.144, 1.512, 19.022], [6.085, 4.868, 17.513], [6.728, 8.861, 17.822], [7.109, 6.826, 16.036], [4.363, 6.756, 17.551], [4.8, 5.156, 21.371], [5.892, 6.909, 19.736], [10.05, 5.161, 21.37], [3.546, 8.654, 22.956], [2.15, 1.378, 16.974], [8.891, 10.322, 19.109], [10.053, 8.654, 21.371], [4.501, 7.024, 14.355], [3.542, 1.654, 22.953], [7.321, 1.656, 21.567], [2.331, 6.632, 18.088], [0.96, 10.404, 21.851], [6.211, 6.905, 21.855], [5.074, 8.698, 19.079], [10.15, 8.716, 19.096], [10.046, 1.66, 21.368], [2.075, 5.156, 21.566], [10.086, 10.408, 23.319], [10.084, 3.408, 23.32], [8.94, 4.785, 17.204], [10.088, 6.906, 23.326], [0.575, 10.914, 15.092], [1.81, 7.017, 16.177], [2.382, 10.412, 18.331], [9.807, 5.153, 19.122], [7.325, 5.157, 21.565], [9.462, 1.552, 12.859], [0.624, 3.445, 19.792], [9.157, 8.605, 17.235], [4.796, 1.655, 21.37], [7.647, 6.905, 23.384], [4.837, 10.406, 23.328], [8.103, 2.932, 15.589], [7.409, 3.401, 17.392], [8.792, 1.656, 22.952], [7.286, 1.446, 18.09], [4.837, 6.903, 23.324], [8.796, 8.655, 22.955], [2.08, 8.655, 21.564], [3.542, 5.153, 22.954], [7.644, 3.408, 23.382], [7.327, 8.654, 21.566], [6.207, 3.407, 21.854], [7.646, 10.404, 23.381], [9.446, 1.799, 19.381], [3.136, 1.852, 19.165], [6.208, 10.404, 21.855], [8.73, 10.659, 16.036], [0.914, 10.371, 19.762], [0.957, 3.406, 21.851], [5.794, 3.374, 19.635], [8.794, 5.156, 22.954], [2.071, 1.655, 21.564], [1.869, 3.098, 18.185], [0.959, 6.906, 21.855], [4.365, 10.352, 17.983], [5.345, 6.119, 15.878], [4.802, 8.661, 21.373], [4.834, 3.405, 23.323], [10.331, 4.469, 16.163], [3.295, 7.467, 13.261], [0.854, 6.998, 14.969], [5.965, 10.376, 19.837], [1.771, 1.691, 15.313], [4.218, 3.144, 15.873], [7.863, 10.259, 17.609], [7.834, 7.462, 17.471], [10.504, 8.247, 14.933], [0.908, 9.326, 17.458], [5.149, 2.405, 16.878], [3.013, 8.412, 18.919], [0.788, 6.897, 19.518], [8.464, 3.56, 19.309], [3.449, 2.22, 14.88], [1.717, 6.932, 13.713], [0.478, 3.018, 15.274], [0.845, 4.95, 17.612], [5.041, 4.18, 15.101], [10.47, 5.755, 14.999], [10.257, 9.571, 16.072], [3.123, 3.899, 16.664]]}, "run_times": ["melt and quench of 2 cells with the learned potential PET-MAD, 64 runs (166 atoms): 2,057 to 5,194 s each on 4 vCPUs (AMD EPYC, Intel Xeon).", "r²SCAN relaxation, 127 runs (166 atoms): 99 to 726 s each on 16 vCPUs (AMD EPYC, Intel Xeon).", "HSE06 single point, 4 runs (166 atoms): 439 to 823 s each on 16 vCPUs (AMD EPYC, Intel Xeon)."]}